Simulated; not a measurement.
{"formula": "C11H15N3O4S", "space_group": "P-1", "property": "orbital make-up of the electronic states", "method": {"name": "r²SCAN+rVV10, with Löwdin's projections of the states", "program": "our DFT code", "known_error": "In our tests on 61 crystals, our DFT code and VASP agreed within 0.05 eV on a centre and 1 point on a share nine times in ten, but another choice of orbitals often changes a share by 10 to 60% of itself, and typically moves a centre by 0.1 eV, or by 0.3 for an early metal's d and 0.7 for a metal's p."}, "notes": ["Our DFT code projects the states on free atoms' orbitals, made orthogonal by Löwdin's method, and our own script averages over energy, so counts and shares are approximate.", "A shell's centre is the mean energy of the middle 80% of its filled states, over all its element's atoms, and its marks are the means around their 10% and 90% points. Its count includes its share of the bonds, so a formally empty shell has one too.", "What a shell has below the lowest energy that is counted, as in the 2s bands of N, O and F, is left out, so its count can be short.", "Energies are from the valence-band top, and states are counted down to −12 eV. A shell may have gaps between its marks, so its centre is a mean and needn't be a level. Weight in a distant band can pull a mark far out, and the centre too.", "The shares of the highest filled and the lowest empty state are means over any states that are degenerate with them. Those within 0.3 eV can differ, since a flatter band nearby can outweigh that state.", "The rest of the states lies in shells that aren't named, such as most elements' outer s, or in no orbital, as between the atoms.", "The remaining notes are on the crystal's structure and ground state.", "In a crystal of molecules, the gap in r²SCAN+rVV10 was typically 35 to 45% narrower than by G₀W₀ in our tests."], "structure": {"cell": {"a": 6.043, "b": 10.142, "c": 11.544, "alpha": 113.57, "beta": 101.02, "gamma": 92.12}, "sites": [["C", "2i", 0.0346, 0.1122, 0.4308], ["C", "2i", 0.0053, 0.6193, 0.1924], ["C", "2i", 0.0984, 0.6375, 0.9252], ["C", "2i", 0.1591, 0.4978, 0.885], ["C", "2i", 0.125, 0.3373, 0.1085], ["C", "2i", 0.1351, 0.9884, 0.6918], ["C", "2i", 0.2266, 0.5928, 0.2269], ["C", "2i", 0.2658, 0.8942, 0.8501], ["C", "2i", 0.2896, 0.4538, 0.1853], ["C", "2i", 0.3746, 0.6751, 0.5839], ["C", "2i", 0.4555, 0.8345, 0.6718], ["H", "2i", -0.0376, 0.7288, 0.2247], ["H", "2i", 0.045, 0.8392, 0.4871], ["H", "2i", 0.0461, 0.0486, 0.7666], ["H", "2i", 0.1178, 0.1994, 0.4155], ["H", "2i", 0.1654, 0.052, 0.4573], ["H", "2i", 0.1362, 0.953, 0.8962], ["H", "2i", 0.1725, 0.2286, 0.0737], ["H", "2i", 0.2273, 0.6612, 0.507], ["H", "2i", 0.2386, 0.0661, 0.6741], ["H", "2i", 0.332, 0.4793, 0.9141], ["H", "2i", 0.3286, 0.6166, 0.6389], ["H", "2i", 0.389, 0.1541, 0.2573], ["H", "2i", 0.4639, 0.4367, 0.2118], ["H", "2i", 0.5115, 0.6259, 0.5389], ["H", "2i", 0.4912, 0.8947, 0.616], ["O", "2i", 0.1993, 0.9076, 0.0895], ["O", "2i", 0.3433, 0.837, 0.3517], ["O", "2i", 0.4032, 0.3109, 0.6651], ["O", "2i", 0.4987, 0.7445, 0.08], ["N", "2i", 0.2893, 0.9078, 0.7443], ["N", "2i", 0.3903, 0.815, 0.8972], ["N", "2i", 0.4013, 0.7149, 0.31], ["S", "2i", 0.3106, 0.7897, 0.0133]], "relaxed_in": "r²SCAN+rVV10", "starting_structure": "a measured one from the Crystallography Open Database"}, "values": {"filled_shells": {"C 2p": {"electrons_per_atom": 2.9, "centre_eV": -4.62, "lower_mark_eV": -9.0, "upper_mark_eV": -1.5}, "H 1s": {"electrons_per_atom": 0.7, "centre_eV": -5.07, "lower_mark_eV": -10.0, "upper_mark_eV": -2.4}, "O 2p": {"electrons_per_atom": 4.6, "centre_eV": -3.14, "lower_mark_eV": -7.7, "upper_mark_eV": -1.1}, "N 2p": {"electrons_per_atom": 3.0, "centre_eV": -4.83, "lower_mark_eV": -9.7, "upper_mark_eV": -0.2}, "S 3p": {"electrons_per_atom": 1.6, "centre_eV": -6.84, "lower_mark_eV": -9.9, "upper_mark_eV": -3.9}}, "shares_within_0.3_eV_of_the_valence_band_top_percent": {"N 2p": 67, "C 2p": 20, "O 2p": 5, "H 1s": 5, "the rest": 3}, "shares_within_0.3_eV_of_the_conduction_band_bottom_percent": {"O 2p": 40, "C 2p": 32, "N 2p": 25, "the rest": 3}, "shares_of_the_highest_filled_state_percent": {"N 2p": 67, "C 2p": 20, "O 2p": 6, "H 1s": 4, "the rest": 3}, "shares_of_the_lowest_empty_state_percent": {"O 2p": 39, "C 2p": 32, "N 2p": 24, "H 1s": 1, "S 3p": 1, "the rest": 3}}, "ground_state": {"method": "r²SCAN+rVV10", "program": "our DFT code", "energy_above_hull_meV_per_atom": 306, "magnetic_order": "none"}, "notes_on_the_results": {"notes": ["The remaining notes are on the crystal's structure and ground state.", "Its volume ends 8% smaller than in the measured structure from which it began. The calculation leaves out thermal and zero-point expansion."]}, "run_times": {"this_property": ["Our DFT code, r²SCAN+rVV10 single point with density of states (68 atoms, 45 k-points, 360-point k-mesh for the density of states): 4.0 min on 16 vCPUs (Intel Xeon)."]}}